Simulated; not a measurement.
{"formula": "Cr2Pd3Pt3", "space_group": "Pmmm", "property": "magnetocrystalline anisotropy and orbital moments", "method": {"name": "r²SCAN with spin–orbit coupling, in the projected form, by second variation, summed by tetrahedra", "program": "dft", "known_error": "On 20 ferromagnetic metals in our tests, given their measured structures and orders, it had the measured easy direction for 16 and the anisotropy constant within a factor of two for 10, but another order can reverse its sign. r²SCAN has no unique form for spins that can tilt. On 60 random magnets with small cells, in the DFT code but with smearing, older PAW data and coarser k-meshes, the spin–orbit part in its multicollinear form, which we trust less, differed from the projected form's by a median of 21%, and had the other sign for 6. In the projected form, second variation came within 10% of self-consistent runs for 56 of the 58 of those that had both."}, "notes": ["With so heavy an element, second variation can be a third off a self-consistent result.", "The anisotropy is for 0 K, and includes the dipolar energy. We haven't tested the orbital moments against measurements.", "The remaining notes are on the crystal's structure and ground state.", "r²SCAN puts the magnetic metals Cr, Fe and Co too low in energy beside many of their compounds, so one that has been made can seem unstable, most of all where that element is among its competing phases.", "r²SCAN can give a metal moments that are too large, or that the real one lacks, and can choose the wrong order."], "structure": {"cell": {"a": 3.901, "b": 3.89, "c": 7.808}, "sites": [["Cr", "2q", 0, 0, 0.2508], ["Pd", "1e", 0, 0.5, 0], ["Pd", "2t", 0.5, 0.5, 0.2486], ["Pt", "1b", 0.5, 0, 0], ["Pt", "1d", 0.5, 0, 0.5], ["Pt", "1g", 0, 0.5, 0.5]], "relaxed_in": "r²SCAN", "starting_structure": "a calculated one from the Alexandria database"}, "values": {"anisotropy_constant_MJ_per_m3": 2.34, "anisotropy_energy_meV_per_magnetic_atom": 0.86, "easy_axis": "c", "hard_axis": "b", "direction_is_clear_of_the_k_point_error": true, "orbital_moments_μB": {"spins along c": {"Cr": 0.044}, "spins along a": {"Cr": 0.059}}}, "ground_state": {"method": "r²SCAN", "program": "dft", "energy_above_hull_meV_per_atom": 25, "magnetic_order": "antiferromagnetic"}, "notes_on_the_results": {"notes": ["In the calculated order, spins are opposed in all of the Cr–Cr pairs at 3.89 Å and in all at 3.92 Å. The real crystal's pattern can be another.", "Spin–orbit coupling is added to the collinear state by second variation. In r²SCAN the spin moments within atomic spheres are Cr ±3.34 μB.", "The easiest direction is c. Spins along a cost 0.86 meV per magnetic atom more, and along b, the hardest, 1.68. The barrier between the first two is K = 2.34 MJ/m³, to within about 0.12 from the k-points and how they are summed.", "In meV per magnetic atom, the energy along a less that along c is made of +0.77 from spin–orbit coupling in second variation with smearing, +0.09 from removing the smearing and +0.00 from the dipolar fields between the atoms (without a sample's shape). Half the change in each element's spin–orbit energy is Cr +0.01, Pd −0.14, Pt +0.74. That splits what two elements cause together equally between them, and would add up to the first part if second order were exact.", "Orbital moments are means over a site's atoms, projected on orthogonalised (Löwdin) atomic orbitals, in second variation, and positive where parallel to the atom's spin.", "The dipolar part is summed over the spin density of the run without spin–orbit coupling. It leaves out each atom's field on itself, taking an atom to be all the points that lie nearest to it.", "In its projected form, r²SCAN sees the spin density only along the direction that is being tested, so a tilt of the spins away from that direction has no exchange field.", "The finest k-mesh has 6,615 points. The directions' energies are summed on it by tetrahedra, which have no smearing but converge more slowly with the k-mesh. The density, the spin and orbital moments and the elements' shares have a Gaussian smearing of 0.1 eV. The PAW data and the cutoff, of 627 eV, are the defaults of the DFT code.", "The remaining notes are on the crystal's structure and ground state.", "The crystal lies 25 meV per atom above another structure of this formula, one from our own calculations in space group P4/mmm."]}, "run_times": {"this_property": ["r²SCAN single point (16 atoms, 245 k-points, spin-polarised): 56 s on 8 vCPUs (Intel Xeon).", "NumPy and SciPy, dipolar sum over the spin density: 9 s on 8 vCPUs (Intel Xeon).", "r²SCAN single point with force-theorem magnetic anisotropy, continued from the converged state, 2 runs (16 atoms, 245 k-points, spin-polarised): 11 min (1,960-point k-mesh for the non-self-consistent bands) and 25 min (6,615-point k-mesh for the non-self-consistent bands) on 8 vCPUs (Intel Xeon).", "Together these used 4.9 vCPU-hours."]}}